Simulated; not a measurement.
{"formula": "Rb2KAgO", "space_group": "P4/mmm", "property": "spin–orbit splittings at the band edges", "method": {"name": "r²SCAN with spin–orbit coupling", "program": "dft", "known_error": "In our tests on 11 semiconductors with no atom heavier than tellurium, r²SCAN's split-off energies were typically 5% under the measured ones (in Carrier and Wei, arXiv:cond-mat/0403409), while its gaps are usually too narrow, and its spin splittings have had only one test against measurement (Sakano et al., arXiv:1205.3005)."}, "notes": ["The bands, and so the gap, were made self-consistent with spin–orbit coupling, with no atom moved.", "The crystal has an inversion, which with time reversal keeps every level twofold, so no band's spins are split.", "The remaining notes are on the crystal's structure and ground state.", "r²SCAN+rVV10 puts Cu's and Ag's filled d levels too high, so such a compound's gap is typically 0.6 to 1.1 eV too narrow, and can close."], "values": {"r²SCAN_gap_without_the_coupling_eV": 0.38, "r²SCAN_gap_with_the_coupling_eV": 0.37, "valence_top_at": "Γ", "conduction_bottom_at": "X", "valence_spin_splitting_meV": 0, "valence_spin_splitting_coefficient_α_eV_Å": 0, "conduction_spin_splitting_meV": 0, "conduction_spin_splitting_coefficient_α_eV_Å": 0}, "structure": {"cell": {"a": 5.542, "c": 5.231}, "sites": [["Rb", "2e", 0, 0.5, 0.5], ["K", "1a", 0, 0, 0], ["Ag", "1c", 0.5, 0.5, 0], ["O", "1b", 0, 0, 0.5]], "relaxed_in": "r²SCAN+rVV10", "starting_structure": "a calculated one from the Alexandria database"}, "ground_state": {"method": "r²SCAN+rVV10", "program": "dft", "energy_above_hull_meV_per_atom": 112, "magnetic_order": "none"}, "notes_on_the_results": {"notes": ["Without the coupling, the valence edge at Γ has three levels within 124 meV. With it, the second pair of levels there lies 5.4 meV lower than the first, and the third 126 meV lower. The closest fit to one threefold level has a split-off energy of 7.9 meV. That doesn't count as a value, since unrelated levels can fit so small an energy by chance.", "Without the coupling, the conduction edge isn't a threefold level that lies clear of the other bands, so it gets no split-off energy."]}, "run_times": {"this_property": ["r²SCAN single point, 2 runs (5 atoms): 6 s (48 k-points) and 8 s (250 k-points) on 4 vCPUs (Intel Xeon).", "r²SCAN single point with band energies, 2 runs (5 atoms, 128 k-points): 10 s (bands at 99 k-points) and 11 s (bands at 23 k-points) on 4 vCPUs (Intel Xeon).", "r²SCAN+SOC single point with band energies (5 atoms, 5×5×5 k-mesh, with a search for the band edges over many further k-points): 7 s on 16 vCPUs (Intel Xeon).", "Together these used 4.2 vCPU-minutes."]}}